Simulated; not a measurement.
{"formula": "CaMg3Zn8", "space_group": "P3m1", "property": "relaxed structure and formation energy", "method": {"name": "r²SCAN", "program": "dft", "known_error": "On alloys and other crystals with few anions or none in our tests, it missed measured formation enthalpies by 0.05 eV per atom and volumes by 1.5% on average. Its competing phases and elements may have used any of our builds. Put on one zero, their energies agreed within 0.13 meV per atom in nine of ten, but about one magnetic run in fifty ended in another state."}, "notes": ["A learned potential took the relaxation's first steps, and DFT finished it. No distortion of lower symmetry was looked for, except any that an order of spins or orbitals brings, so the crystal may be unstable against one.", "The hull is built from a list of measured and predicted phases of these elements, in the same method. Most of those were relaxed by a learned potential and then loosely by DFT, which in a few left the potential's cell as it was.", "The states at the Fermi level are averaged over about 0.1 eV.", "A label such as Mg1 counts that element's sites, in the structure's order.", "The formation energy is relative to fcc Ca, hcp Mg and hcp Zn.", "Our list of phases has no other structure of this formula, so none was compared."], "structure": {"cell": {"a": 5.22, "c": 8.592}, "sites": [["Ca", "1a", 0, 0, 0], ["Mg", "1a", 0, 0, 0.3785], ["Mg", "1b", "1/3", "2/3", 0.4986], ["Mg", "1b", "1/3", "2/3", 0.8661], ["Zn", "1c", "2/3", "1/3", 0.4419], ["Zn", "1c", "2/3", "1/3", 0.9387], ["Zn", "3d", 0.4976, 0.5024, 0.1952], ["Zn", "3d", 0.836, 0.164, 0.6833]], "relaxed_in": "r²SCAN", "before_relaxation": {"source": "a calculated one from the Alexandria database", "space_group": "P3m1", "cell": {"a": 5.284, "c": 8.709}, "sites": [["Ca", "1a", 0, 0, 0], ["Mg", "1a", 0, 0, 0.3773], ["Mg", "1b", "1/3", "2/3", 0.4981], ["Mg", "1b", "1/3", "2/3", 0.8659], ["Zn", "1c", "2/3", "1/3", 0.4409], ["Zn", "1c", "2/3", "1/3", 0.9373], ["Zn", "3d", 0.4968, 0.5032, 0.1951], ["Zn", "3d", 0.8368, 0.1632, 0.6819]]}}, "values": {"formation_energy_eV_per_atom": -0.196, "energy_above_hull_meV_per_atom": 20, "cohesive_energy_eV_per_atom": 1.78, "band_gap_eV": 0.0, "states_at_fermi_level_per_eV_per_atom": 0.28, "unenhanced_sommerfeld_coefficient_mJ_per_K2_per_mol_of_atoms": 0.66, "density_g_per_cm3": 5.21, "volume_Å3_per_atom": 16.9, "magnetic_order": "none", "dimensions_of_bonding": 3, "is_polar": true, "nearest_neighbours_Å": {"Zn–Zn": 2.57, "Mg–Zn": 3.0, "Ca–Zn": 3.06}, "neighbours": {"Ca": "12 Zn (3 at 3.06 and 9 at 3.10 Å) and 4 Mg (3 at 3.23 and 1 at 3.25 Å)", "Mg1": "12 Zn (3 at 3.01, 6 at 3.05 and 3 at 3.06 Å), 3 Mg at 3.19 Å and 1 Ca at 3.25 Å", "Mg2": "12 Zn (3 at 3.00, 3 at 3.05 and 6 at 3.06 Å) and 4 Mg (1 at 3.16 and 3 at 3.19 Å)", "Mg3": "12 Zn (6 at 3.05, 3 at 3.08 and 3 at 3.19 Å), 1 Mg at 3.16 Å and 3 Ca at 3.23 Å", "Zn1": "6 Zn (3 at 2.58 and 3 at 2.61 Å) and 6 Mg (3 at 3.05 and 3 at 3.06 Å) [icosahedron]", "Zn2": "6 Zn at 2.68 Å, 3 Ca at 3.06 Å and 3 Mg at 3.08 Å [icosahedron]", "Zn3": "6 Zn at 2.57 to 2.68 Å, 4 Mg (1 at 3.00, 2 at 3.05 and 1 at 3.19 Å) and 2 Ca at 3.10 Å [icosahedron]", "Zn4": "6 Zn at 2.57 to 2.68 Å, 5 Mg (1 at 3.01, 2 at 3.05 and 2 at 3.06 Å) and 1 Ca at 3.10 Å [icosahedron]"}, "lowest_mixture_of_other_formulas": [{"formula": "CaMgZn5", "space_group": "Pnma", "share_of_atoms": 0.583, "formation_energy_eV_per_atom": -0.263, "structure_is_from": "Alexandria"}, {"formula": "MgZn2", "space_group": "P6_3/mmc", "share_of_atoms": 0.375, "formation_energy_eV_per_atom": -0.165, "structure_is_from": "the Materials Project"}, {"formula": "Mg", "share_of_atoms": 0.042}], "energy_above_that_mixture_meV_per_atom": 20}, "notes_on_the_results": {"notes": ["The relaxed crystal is itself among the listed phases, one from Alexandria.", "No lower state came from starting with parallel spins."]}, "run_times": {"relaxation_and_ground_state": ["The learned potential PET-MAD, first guess at the structure, which DFT may not use (12 atoms): 19 s on 4 vCPUs (AMD EPYC).", "r²SCAN single point, 5 runs (12 atoms): from 14 s (196 k-points, light settings) to 26 s (196 k-points, spin-polarised, light settings) on 4 vCPUs (AMD EPYC), summing to 1.8 min.", "r²SCAN relaxation (12 atoms, 240 k-points, 5 steps): 8 s on 16 vCPUs (AMD EPYC).", "r²SCAN single point with band energies (12 atoms, 288 k-points, bands at 173 k-points): 15 s on 16 vCPUs (AMD EPYC).", "Together these used 14 vCPU-minutes."]}}